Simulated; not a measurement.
{"formula": "K2LiPS4", "space_group": "Fddd", "property": "band gap", "method": {"name": "HSE06, without phonons or spin–orbit coupling, but for the values that name the coupling", "program": "dft", "known_error": "In our tests on 150 semiconductors to which it gave 1 to 4 eV, HSE06 missed the measured gap by 0.3 eV on average, and was up to about 1 eV too narrow in ionic ones."}, "notes": ["HSE06's band edges were sought on its k-mesh, at points where the ground state's bands lie at or near their edges, and where its own levels pointed to a narrower gap. So a place that symmetry doesn't fix is usually taken from those bands, and is only rough.", "Coordinates of k are in the reciprocal axes of the conventional cell."], "structure": {"origin_choice": 2, "cell": {"a": 5.629, "b": 12.529, "c": 22.929}, "sites": [["K", "16g", 0.125, 0.125, 0.3051], ["Li", "8a", 0.125, 0.125, 0.125], ["P", "8b", 0.125, 0.125, 0.625], ["S", "32h", 0.0829, 0.2787, 0.8239]], "relaxed_in": "r²SCAN+rVV10", "starting_structure": "a calculated one from the Alexandria database"}, "values": {"band_gap_eV": 3.61, "gap_type": "indirect", "valence_top_at": "Γ", "conduction_bottom_at": "near k = (0.43, 0, 0)", "least_direct_gap_eV": 3.68, "least_direct_gap_at": "near k = (0.48, 0.02, 0)", "band_gap_with_spin_orbit_eV": 3.61}, "ground_state": {"method": "r²SCAN+rVV10", "program": "dft", "energy_above_hull_meV_per_atom": 55, "band_gap_eV": 2.83, "magnetic_order": "none"}, "notes_on_the_results": {"notes": ["Spin–orbit coupling doesn't change the gap in r²SCAN on this structure, and so is taken not to change HSE06's."]}, "run_times": {"this_property": ["HSE06 single point with band energies (16 atoms, 30 k-points, bands at 5 k-points): 29 s on 16 vCPUs (Intel Xeon).", "r²SCAN single point, 2 runs (16 atoms): 11 s (20 k-points) and 14 s (120 k-points) on 4 vCPUs (Intel Xeon).", "r²SCAN single point with band energies (16 atoms, 20 k-points, bands at 42 k-points): 8 s on 16 vCPUs (Intel Xeon).", "r²SCAN single point with band energies, 2 runs (16 atoms, 20 k-points): 12 s (bands at 22 k-points) and 14 s (bands at 28 k-points) on 4 vCPUs (Intel Xeon).", "r²SCAN+SOC single point with band energies (16 atoms, 20 k-points, with a search for the band edges over many further k-points): 16 s on 16 vCPUs (Intel Xeon).", "Together these used 18 vCPU-minutes.", "Of these, the runs added for a study of the band edges with spin–orbit coupling (methods run: r²SCAN, r²SCAN+SOC) used 9.8 vCPU-minutes.", "A calculation may also rest on runs that weren't added for it."]}}